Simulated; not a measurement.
{"material": "amorphous Ge₃₁S₃₈Te₃₁", "family": "selector and phase-change alloys", "design": {"base": "Te", "second": "Ge", "second_percent": 31, "third": "S", "third_percent": 38, "fourth": null, "fourth_percent": 0}, "nominal_atomic_percent": {"Ge": 31.0, "S": 38.0, "Te": 31.0}, "method": "One cell of this glass, which learned potentials quenched from the melt and DFT then relaxed. One cell's values scatter about the glass's. The melts were cooled under a load, which was chosen to bring six trial glasses near their measured densities. So fast a quench leaves more disorder than a real glass has, and the composition may really crystallise or unmix. VASP then calculated the cells in r²SCAN+rVV10 at one k-point, without spin. A cell counts as relaxed if no force is over 0.15 eV/Å. A learned potential proposes how the ions follow a strain or a field, and directions in which it slides are pinned. That can leave one cell's modulus a fifth too high. The moduli are Voigt's averages, an upper bound. Neighbours are counted within 0.4 Å of the sum of their covalent radii but not across four-membered rings, and their means are over the atoms. The mean bond length averages each kind of bond's median. The formation energy is from the elements' crystals and molecules, whose runs had their own cutoff and k-meshes, with no correction. The electrons' responses are plain r²SCAN's. The spectrum is of independent electrons on a finer mesh, with the empty bands raised by HSE06's shift. Tauc's line is fitted where α is 100,000 to 400,000 per cm. The index is at 1550 nm, from that spectrum alone. The index leaves out the defects' absorption, below the Tauc gap or under 0.25 eV in r²SCAN. A nearly gapless cell's index can be a fifth from the others'.", "check_against_measurements": {"summary": "Against measurements on chalcogenide films and glasses, this method's mean error, and its root-mean-square error in a change, were: density 3% low and 4% (32 cases, and 1 with no value); Young's modulus 14% low and 20% (32 cases); index 7% high and 11% (18 cases); dielectric constant κ 4% high and 24% (8 cases, and 2 with no value); Tauc gap 22% low and 29% (27 cases). Over amorphous materials of all sorts, they were 1% high and 2% for 50 bond lengths, and 1% high and 13% for 53 coordination numbers. Between like materials the Tauc gap did no better than predicting no change. There were too few cases to judge dielectric constant κ. No formation energy or thermal conductivity was compared.", "properties": {"density": {"bar": "met", "least_change_taken_as_resolved": "10%"}, "Young's modulus": {"bar": "missed, with an error in a change of 20%, against a bar of 13% and 44% for predicting no change", "least_change_taken_as_resolved": "22%"}, "refractive index": {"bar": "missed, with an error in a change of 11%, against a bar of 3.5% and 22% for predicting no change", "least_change_taken_as_resolved": "13%"}, "mean bond length": {"bar": "missed, with an error in a change of 2.7% among films, against a bar of 2% and 22% for predicting no change", "least_change_taken_as_resolved": "4%"}, "mean coordination number": {"bar": "missed, with an error in a change of 13% (15% among films), against a bar of 10% and 69% for predicting no change", "least_change_taken_as_resolved": "17%"}}, "failed": {"Tauc gap, between like materials": "an error in a change of 29%, against a bar of 9% and 24% for predicting no change"}}, "atoms_in_the_cell": {"Ge": 31, "S": 38, "Te": 31}, "density_g_per_cm3": 4.017, "youngs_modulus_gpa": 18.279, "mean_coordination": 2.6, "mean_bond_length_angstrom": 2.413, "formation_energy_ev_per_atom": -0.129, "bulk_modulus_gpa": 13.934, "shear_modulus_gpa": 7.133, "failures": [], "structure_from_the_learned_potential": {"cubic_cell_side_angstrom": 14.563, "positions_angstrom": {"Ge": [[10.843, 1.131, 6.184], [1.859, 13.131, 7.983], [4.657, 11.273, 8.272], [10.743, 5.514, 14.535], [6.32, 11.718, 11.275], [3.919, 10.59, 2.64], [8.163, 2.735, 0.147], [7.48, 6.506, 13.94], [4.912, 13.958, 1.765], [6.806, 8.576, 11.965], [8.255, 5.157, 2.529], [14.527, 0.988, 1.695], [13.783, 11.796, 9.948], [6.148, 5.515, 10.104], [8.03, 1.618, 7.124], [3.583, 3.327, 11.091], [12.926, 8.61, 8.402], [1.608, 5.162, 3.377], [9.904, 4.134, 7.175], [3.997, 13.484, 5.32], [2.026, 2.46, 13.938], [11.753, 13.127, 3.591], [12.462, 11.504, 0.589], [1.55, 9.838, 8.326], [0.531, 2.726, 9.508], [2.51, 2.901, 3.173], [2.106, 8.25, 2.464], [10.087, 9.61, 3.838], [6.88, 2.116, 10.595], [11.953, 8.794, 13.762], [7.442, 13.999, 12.815]], "S": [[7.61, 8.702, 14.056], [7.854, 4.096, 10.133], [1.315, 11.391, 6.739], [8.292, 11.966, 12.309], [10.067, 6.339, 1.891], [8.868, 0.261, 5.561], [5.39, 13.616, 11.992], [8.605, 2.979, 2.454], [6.716, 11.401, 9.117], [10.048, 1.804, 8.272], [0.991, 1.308, 3.67], [3.693, 9.234, 8.412], [0.376, 8.148, 7.473], [2.221, 4.254, 12.577], [5.791, 6.478, 12.268], [2.675, 0.168, 6.686], [10.751, 10.027, 0.64], [3.469, 12.721, 9.461], [3.642, 8.844, 4.013], [6.446, 7.168, 8.731], [2.513, 1.701, 10.027], [11.257, 3.168, 5.4], [9.25, 5.743, 12.875], [6.524, 5.475, 1.043], [5.091, 9.99, 11.937], [12.602, 6.663, 14.144], [2.673, 9.785, 0.944], [4.141, 4.787, 9.512], [12.534, 10.833, 8.35], [5.348, 2.561, 12.207], [0.131, 2.88, 0.485], [5.197, 11.792, 6.173], [8.53, 1.049, 11.667], [2.531, 6.243, 1.641], [13.344, 11.837, 2.64], [0.055, 13.768, 9.119], [7.727, 3.649, 6.376], [0.905, 10.395, 10.416]], "Te": [[9.389, 12.163, 3.256], [2.497, 12.64, 3.409], [11.952, 0.842, 2.226], [13.216, 4.562, 7.472], [3.979, 2.509, 1.079], [7.709, 6.39, 4.711], [8.467, 8.081, 9.987], [1.681, 0.238, 12.627], [5.668, 0.514, 4.19], [6.024, 0.814, 8.532], [12.608, 13.803, 5.979], [14.178, 8.378, 3.323], [7.717, 0.081, 0.725], [10.928, 9.124, 11.4], [6.162, 11.485, 1.847], [10.855, 7.692, 7.076], [0.219, 2.352, 6.946], [7.52, 8.807, 3.365], [11.718, 12.613, 11.352], [0.583, 5.343, 9.366], [12.844, 7.208, 10.616], [9.664, 10.054, 6.462], [11.526, 3.628, 11.448], [11.919, 13.765, 13.857], [13.644, 5.697, 3.323], [14.164, 10.116, 13.801], [1.138, 13.563, 0.443], [4.226, 3.292, 5.063], [2.784, 5.699, 5.617], [13.036, 1.524, 10.687], [11.126, 2.935, 14.185]]}}, "structure_relaxed_by_dft": {"cubic_cell_side_angstrom": 14.533, "positions_angstrom": {"Ge": [[10.855, 1.12, 6.132], [1.97, 13.153, 7.923], [4.775, 11.273, 8.207], [10.624, 5.576, 0.082], [6.369, 11.67, 11.236], [3.874, 10.53, 2.659], [8.052, 2.749, 0.21], [7.364, 6.503, 13.96], [4.802, 13.902, 1.767], [6.802, 8.535, 11.893], [8.12, 5.163, 2.614], [14.509, 0.9, 1.675], [13.882, 11.808, 9.887], [6.157, 5.466, 10.068], [8.054, 1.59, 7.126], [3.598, 3.242, 11.037], [12.982, 8.661, 8.375], [1.476, 5.132, 3.306], [9.88, 4.159, 7.001], [4.098, 13.553, 5.307], [1.998, 2.367, 13.852], [11.742, 13.02, 3.623], [12.455, 11.464, 0.627], [1.658, 9.855, 8.265], [0.467, 2.732, 9.564], [2.453, 2.896, 3.128], [1.959, 8.239, 2.477], [9.947, 9.491, 3.893], [6.938, 2.09, 10.623], [11.878, 8.785, 13.716], [7.492, 13.942, 12.811]], "S": [[7.473, 8.702, 14.055], [7.894, 4.078, 10.17], [1.422, 11.414, 6.67], [8.329, 11.896, 12.307], [9.91, 6.403, 1.988], [8.874, 0.193, 5.576], [5.441, 13.574, 11.956], [8.509, 2.978, 2.506], [6.832, 11.345, 9.083], [10.107, 1.887, 8.2], [0.968, 1.278, 3.662], [3.799, 9.236, 8.299], [0.472, 8.158, 7.444], [2.212, 4.182, 12.504], [5.743, 6.459, 12.217], [2.782, 0.261, 6.669], [10.69, 10.039, 0.619], [3.575, 12.704, 9.408], [3.563, 8.769, 4.007], [6.425, 7.128, 8.706], [2.483, 1.639, 9.973], [11.248, 3.128, 5.27], [9.168, 5.779, 12.909], [6.413, 5.47, 1.097], [5.079, 9.958, 11.832], [12.509, 6.68, 14.212], [2.528, 9.827, 0.989], [4.173, 4.688, 9.452], [12.631, 10.885, 8.269], [5.355, 2.493, 12.19], [0.084, 2.781, 0.427], [5.377, 11.901, 6.145], [8.602, 1.046, 11.709], [2.385, 6.25, 1.583], [13.348, 11.721, 2.695], [0.18, 13.785, 9.084], [7.657, 3.595, 6.35], [1.034, 10.413, 10.371]], "Te": [[9.384, 12.087, 3.2], [2.542, 12.657, 3.453], [11.91, 0.714, 2.18], [13.189, 4.665, 7.412], [3.935, 2.466, 1.032], [7.519, 6.38, 4.797], [8.523, 7.958, 9.946], [1.677, 0.165, 12.511], [5.712, 0.612, 4.112], [6.12, 0.713, 8.596], [12.671, 13.793, 5.969], [13.986, 8.3, 3.335], [7.71, 0.056, 0.746], [10.86, 9.151, 11.343], [6.117, 11.442, 1.837], [10.847, 7.751, 7.139], [0.13, 2.382, 6.987], [7.305, 8.81, 3.476], [11.849, 12.619, 11.322], [0.599, 5.36, 9.308], [12.887, 7.276, 10.608], [9.621, 10.089, 6.493], [11.408, 3.697, 11.503], [11.992, 13.757, 13.88], [13.472, 5.577, 3.264], [14.121, 10.059, 13.758], [1.271, 13.504, 0.422], [4.236, 3.38, 4.947], [2.6, 5.66, 5.572], [12.934, 1.584, 10.797], [11.02, 3.017, 14.246]]}}, "run_times": ["melt and quench on a learned NEP in LAMMPS, and an anneal on PET-MAD-S 1.6, 6 runs (100 atoms): 685 to 1,074 s each on 4 vCPUs (AMD EPYC, Intel Xeon).", "r²SCAN+rVV10 relaxation in VASP, 6 runs (100 atoms): 509 to 1,787 s each on 16 vCPUs (AMD EPYC, Intel Xeon).", "r²SCAN response to a field in VASP, 3 runs (100 atoms): 2,637 to 2,797 s each on 16 vCPUs (AMD EPYC).", "r²SCAN+rVV10 force constants in VASP, 3 runs (100 atoms): 736 to 983 s each on 16 vCPUs (AMD EPYC).", "r²SCAN+rVV10 elastic constants in VASP, 6 runs (100 atoms): 1,005 to 2,361 s each on 16 vCPUs (AMD EPYC).", "HSE06 levels in VASP, 4 runs (100 atoms): 193 to 274 s each on 16 vCPUs (AMD EPYC, Intel Xeon).", "r²SCAN optical spectrum in VASP, 4 runs (100 atoms): 400 to 884 s each on 16 vCPUs (AMD EPYC, Intel Xeon).", "r²SCAN response to a field in VASP, with no result: 153 s on 16 vCPUs (AMD EPYC)."]}